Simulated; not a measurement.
{"formula": "La8MgGa2", "space_group": "Immm", "property": "orbital make-up of the electronic states", "method": {"name": "r²SCAN, with Löwdin's projections of the states", "program": "our DFT code", "known_error": "In our tests on 61 crystals, our DFT code and VASP agreed within 0.05 eV on a centre and 1 point on a share nine times in ten, but another choice of orbitals often changes a share by 10 to 60% of itself, and typically moves a centre by 0.1 eV, or by 0.3 for an early metal's d and 0.7 for a metal's p."}, "notes": ["Our DFT code projects the states on free atoms' orbitals, made orthogonal by Löwdin's method, and our own script averages over energy, so counts and shares are approximate.", "A shell's centre is the mean energy of the middle 80% of its filled states, over all its element's atoms, and its marks are the means around their 10% and 90% points. Its count includes its share of the bonds, so a formally empty shell has one too.", "Energies are from the Fermi level, and states are counted down to −12 eV, or −17 for La 5d, Ga 4s and Ga 4p. A shell may have gaps between its marks, so its centre is a mean and needn't be a level. Weight in a distant band can pull a mark far out, and the centre too.", "Densities of states are of both spins, and are converged to about 5%, except beside narrow peaks and in dips. Those at the Fermi level are averaged over about 0.1 eV, so beside a steep edge they take in its tail.", "The rest of the states lies in shells that aren't named, such as most elements' outer s, or in no orbital, as between the atoms. Most metals' empty p shells aren't projected on, so their neighbours' counts and shares take in part of that weight.", "The d shell of La is wide enough to take in part of the neighbours' states, so its weight in the filled states and at the Fermi level can be too high.", "The f shell of La is empty in the free atom, so its count is mixed in from other states, and its weight in the filled states and at the Fermi level depends much on the projection."], "structure": {"cell": {"a": 5.029, "b": 8.997, "c": 15.369}, "sites": [["La", "4g", 0, 0.336, 0], ["La", "4i", 0, 0, 0.1565], ["La", "8l", 0, 0.2195, 0.3426], ["Mg", "2b", 0, 0.5, 0.5], ["Ga", "4j", 0.5, 0, 0.3034]], "relaxed_in": "r²SCAN", "starting_structure": "a calculated one from the Alexandria database"}, "values": {"filled_shells": {"La 5d": {"electrons_per_atom": 2.4, "centre_eV": -1.11, "lower_mark_eV": -3.3, "upper_mark_eV": -0.2}, "La 4f": {"electrons_per_atom": 0.1, "centre_eV": -0.76, "lower_mark_eV": -2.2, "upper_mark_eV": -0.1}, "Ga 4s": {"electrons_per_atom": 1.2, "centre_eV": -5.88, "lower_mark_eV": -6.1, "upper_mark_eV": -5.2}, "Ga 4p": {"electrons_per_atom": 2.0, "centre_eV": -1.42, "lower_mark_eV": -2.1, "upper_mark_eV": -0.4}}, "states_at_the_fermi_level_per_eV_per_atom": 1.22, "mean_states_per_eV_per_atom_in_ranges_from_the_fermi_level": {"−1.5 to 0 eV": 1.13, "−0.3 to 0 eV": 1.11, "0 to 0.3 eV": 1.14, "0 to 1.5 eV": 1.45}, "shares_at_the_fermi_level_percent": {"La 5d": 73, "La 4f": 8, "Ga 4p": 7, "Ga 4s": 1, "the rest": 10}, "states_at_the_fermi_level_per_eV_per_atom_of_its_element": {"La 5d": 1.23, "La 4f": 0.14, "Ga 4s": 0.055, "Ga 4p": 0.47}}, "ground_state": {"method": "r²SCAN", "program": "our DFT code", "energy_above_hull_meV_per_atom": 73, "magnetic_order": "none"}, "notes_on_the_results": {"notes": ["Within 1.5 eV of the Fermi level the density of states, per eV and atom and averaged over about 0.1 eV, is highest (2.14) at the upper end of that range. Within 1.5 eV of the Fermi level it is lowest (0.83) at −1.05 eV."]}, "run_times": {"this_property": ["Our DFT code, r²SCAN single point with density of states (11 atoms, 8×8×8 k-mesh, 14×14×14 k-mesh for the density of states): 86 s on 16 vCPUs (AMD EPYC)."]}}